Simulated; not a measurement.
{"formula": "ScAlSi", "space_group": "Pnma", "property": "Bader charges", "method": {"name": "r²SCAN, with Bader's analysis of the density", "program": "our DFT code", "known_error": "In our tests on over 100 crystals, our DFT code's and VASP's mean charges of an element differed by 0.01 e in the median, and by about 0.3 e at most, in perchlorates, where our DFT code's match a calculation with all the electrons."}, "notes": ["A Bader charge is not an oxidation state: in a salt it's usually smaller, and in an alloy it also counts how the atoms share the space.", "Our own script averages the atoms' charges, and gives any maximum of the density on a bond between two like atoms of a non-metal or metalloid to those atoms.", "Electrons between the atoms, as in an electride, count as an atom's unless the density has a maximum there."], "caution": "The crystal's structure or ground state is in some doubt; see the notes after the results.", "values": {"mean_charges_e": {"Sc": 1.41, "Al": 1.27, "Si": -2.69}, "mean_basin_volumes_Å3": {"Sc": 11.6, "Al": 10.4, "Si": 29.0}}, "structure": {"cell": {"a": 6.529, "b": 3.902, "c": 8.014}, "sites": [["Sc", "4c", 0.0228, 0.25, 0.1728], ["Al", "4c", 0.159, 0.25, 0.571], ["Si", "4c", 0.2716, 0.25, 0.8764]], "relaxed_in": "r²SCAN", "starting_structure": "a calculated one from the Alexandria database"}, "ground_state": {"method": "r²SCAN", "program": "our DFT code", "energy_above_hull_meV_per_atom": 32, "magnetic_order": "none"}, "notes_on_the_results": {"notes": ["The remaining notes are on the crystal's structure and ground state.", "Another structure of this formula, one built by analogy with a form of ScAlGe, in space group Cmcm, lies 21 meV per atom below the crystal."]}, "run_times": {"this_property": ["Our DFT code, r²SCAN single point with Bader charges (12 atoms, 420 k-points): 33 s on 4 vCPUs (AMD EPYC)."]}}